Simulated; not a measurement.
{"formula": "Cr6GaAs", "space_group": "R-3", "property": "magnetocrystalline anisotropy and orbital moments", "method": {"name": "r²SCAN with spin–orbit coupling, in the projected form, by second variation, summed by tetrahedra, without the spins' canting", "program": "dft", "known_error": "On 20 ferromagnetic metals in our tests, given their measured structures and orders, it had the measured easy direction for 16 and the anisotropy constant within a factor of two for 10, but another order can reverse its sign. r²SCAN has no unique form for spins that can tilt. On 60 random magnets with small cells, in the DFT code but with smearing, older PAW data and coarser k-meshes, the spin–orbit part in its multicollinear form, which we trust less, differed from the projected form's by a median of 21%, and had the other sign for 6."}, "notes": ["The remaining notes are on the crystal's structure and ground state.", "r²SCAN puts the magnetic metals Cr, Fe and Co too low in energy beside many of their compounds, so one that has been made can seem unstable, most of all where that element is among its competing phases.", "r²SCAN can give a metal moments that are too large, or that the real one lacks, and can choose the wrong order.", "r²SCAN's large moments on Cr made several metals' volumes over 5% too large in our tests."], "structure": {"cell": {"a": 6.922, "c": 8.409}, "sites": [["Cr", "18f", 0.0008, 0.274, 0.7517], ["Ga", "3a", 0, 0, 0], ["As", "3b", 0, 0, 0.5]], "relaxed_in": "r²SCAN", "starting_structure": "a calculated one, made by putting other elements into a structure from the Materials Project or the Crystallography Open Database and relaxing it with the learned potential PET-OMat"}, "values": {"anisotropy_constant_MJ_per_m3": 0.53, "anisotropy_energy_meV_per_magnetic_atom": 0.065, "easy_axis": "c", "direction_is_clear_of_the_k_point_error": true, "orbital_moments_μB": {"spins along c": {"Cr": -0.008}, "spins along a": {"Cr": -0.01}}}, "ground_state": {"method": "r²SCAN", "program": "dft", "energy_above_hull_meV_per_atom": 165, "magnetic_order": "antiferromagnetic"}, "notes_on_the_results": {"notes": ["In the calculated order, spins are opposed in all of the Cr–Cr pairs at 2.44 Å and in all at 2.49 Å. The real crystal's pattern can be another.", "Spin–orbit coupling is added to the collinear state by second variation. In r²SCAN the spin moments within atomic spheres are Cr ±2.99 μB.", "The easy axis is c. Spins at right angles to it, along a, cost 0.065 meV per magnetic atom more, so K = 0.53 MJ/m³, to within about 0.01 from the k-points and how they are summed.", "In meV per magnetic atom, the energy along a less that along c is made of +0.018 from spin–orbit coupling in second variation with smearing, +0.003 from removing the smearing and +0.044 from the dipolar fields between the atoms (without a sample's shape). Half the change in each element's spin–orbit energy is Cr +0.001, Ga +0.005, As +0.012. That splits what two elements cause together equally between them, and would add up to the first part if second order were exact.", "Orbital moments are means over a site's atoms, projected on orthogonalised (Löwdin) atomic orbitals, in second variation, and positive where parallel to the atom's spin.", "The dipolar part is summed over the spin density of the run without spin–orbit coupling. It leaves out each atom's field on itself, taking an atom to be all the points that lie nearest to it.", "In its projected form, r²SCAN sees the spin density only along the direction that is being tested, so a tilt of the spins away from that direction has no exchange field. Symmetry lets the spins cant when they lie along some of these directions. The projected form leaves out the energy of that canting, which can exceed the whole anisotropy, and reverse its sign.", "The finest k-mesh has 3,456 points. The directions' energies are summed on it by tetrahedra, which have no smearing but converge more slowly with the k-mesh. The density, the spin and orbital moments and the elements' shares have a Gaussian smearing of 0.1 eV. The PAW data and the cutoff, of 528 eV, are the defaults of the DFT code.", "The anisotropy is for 0 K, and includes the dipolar energy. We haven't tested the orbital moments against measurements. The anisotropy belongs to the distorted crystal, and can be quite different in space group Pm-3, with which the relaxation began.", "The remaining notes are on the crystal's structure and ground state.", "The crystal's relaxation began in space group Pm-3 with 8 atoms in the primitive cell, and didn't keep that symmetry."]}, "run_times": {"this_property": ["r²SCAN single point (8 atoms, 432 k-points, spin-polarised): 51 s on 4 vCPUs (Intel Xeon).", "NumPy and SciPy, dipolar sum over the spin density: 5 s on 4 vCPUs (Intel Xeon).", "r²SCAN single point with force-theorem magnetic anisotropy, continued from the converged state (8 atoms, 432 k-points, 3,456-point k-mesh for the non-self-consistent bands, spin-polarised): 8.7 min on 4 vCPUs (Intel Xeon).", "Together these used 39 vCPU-minutes."]}}